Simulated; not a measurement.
{"formula": "V8Mn", "space_group": "I4/mmm", "property": "relaxed structure and formation energy", "method": {"name": "r²SCAN", "program": "dft", "known_error": "On magnetic metals in our tests, it missed measured formation enthalpies by 0.08 eV per atom and volumes by 2% on average. Its competing phases and elements may have used any of our builds. Put on one zero, their energies agreed within 0.13 meV per atom in nine of ten, but about one magnetic run in fifty ended in another state."}, "notes": ["A learned potential took the relaxation's first steps, and DFT finished it. No distortion of lower symmetry was looked for, except any that an order of spins or orbitals brings, so the crystal may be unstable against one.", "The hull is built from a list of measured and predicted phases of these elements, in the same method. Most of those were relaxed by a learned potential and then loosely by DFT, which in a few left the potential's cell as it was.", "In our tests the cohesive energies of 22 transition metals missed by 0.4 eV per atom on average, and a compound carries its elements' errors in proportion.", "The states at the Fermi level are averaged over about 0.1 eV.", "A label such as V1 counts that element's sites, in the structure's order.", "The formation energy is relative to bcc V and antiferromagnetic δ-Mn (lower in r²SCAN than its usual form).", "Our list of phases has no other structure of this formula, so none was compared.", "r²SCAN can give a metal moments that are too large, or that the real one lacks, and can choose the wrong order."], "caution": "Some of these results are doubtful; see the notes after them.", "structure": {"cell": {"a": 8.902, "c": 2.936}, "sites": [["V", "8h", 0.3372, 0.3372, 0], ["V", "8i", 0.3337, 0, 0], ["Mn", "2a", 0, 0, 0]], "relaxed_in": "r²SCAN", "before_relaxation": {"source": "a calculated one from the Alexandria database", "space_group": "I4/mmm", "cell": {"a": 8.932, "c": 2.95}, "sites": [["V", "8h", 0.3376, 0.3376, 0], ["V", "8i", 0.3331, 0, 0], ["Mn", "2a", 0, 0, 0]]}}, "values": {"formation_energy_eV_per_atom": -0.036, "energy_above_hull_meV_per_atom": 14, "cohesive_energy_eV_per_atom": 4.55, "band_gap_eV": 0.0, "states_at_fermi_level_per_eV_per_atom": 1.34, "unenhanced_sommerfeld_coefficient_mJ_per_K2_per_mol_of_atoms": 3.16, "density_g_per_cm3": 6.6, "volume_Å3_per_atom": 12.93, "magnetic_order": "ferrimagnetic", "kind_of_order_is_decided_in_this_method": false, "net_moment_μB_per_formula_unit": 1.1, "dimensions_of_bonding": 3, "is_polar": false, "nearest_neighbours_Å": {"V–Mn": 2.52, "V–V": 2.56}, "neighbours": {"V1": "2 Mn at 2.52 Å and 12 V at 2.56 to 3.00 Å", "V2": "13 V (8 at 2.56 and 5 at 2.94 to 3.00 Å) and 1 Mn at 2.97 Å", "Mn": "12 V (8 at 2.52 and 4 at 2.97 Å) and 2 Mn at 2.94 Å"}, "lowest_mixture_of_other_formulas": [{"formula": "V", "share_of_atoms": 0.778}, {"formula": "VMn", "space_group": "Pm-3m", "share_of_atoms": 0.222, "formation_energy_eV_per_atom": -0.224, "structure_is_from": "the Materials Project"}], "energy_above_that_mixture_meV_per_atom": 14}, "notes_on_the_results": {"notes": ["The relaxed crystal is itself among the listed phases, one from Alexandria.", "The magnetic order is undecided, since the lowest states are too close to rank with confidence."]}, "run_times": {"relaxation_and_ground_state": ["The learned potential PET-OMat, first guess at the structure, which DFT may not use (9 atoms): 9 s on 4 vCPUs (AMD EPYC).", "r²SCAN single point, 4 runs (9 atoms, spin-polarised): from 79 s (375 k-points, light settings) to 88 s (81 k-points) on 4 vCPUs (AMD EPYC), summing to 5.5 min.", "r²SCAN single point, 2 runs (spin-polarised, light settings): 35 s (18 atoms, 162 k-points) and 4.7 min (36 atoms, 192 k-points) on 16 vCPUs (AMD EPYC).", "r²SCAN relaxation, 8 runs: from 13 s (9 atoms, 768 k-points, 5 steps) to 4.3 min (36 atoms, 192 k-points, spin-polarised, 8 steps) on 16 vCPUs (AMD EPYC), summing to 8.8 min.", "r²SCAN single point, 13 runs (9 atoms): from 8 s (375 k-points, light settings) to 44 s (768 k-points, spin-polarised) on 4 vCPUs (AMD EPYC), summing to 6.0 min.", "r²SCAN single point, 9 runs (spin-polarised): from 20 s (18 atoms, 324 k-points, light settings) to 2.4 min (36 atoms, 192 k-points, light settings) on 16 vCPUs (AMD EPYC), summing to 11 min.", "r²SCAN single point with band energies (9 atoms, 768 k-points, bands at 230 k-points, spin-polarised): 19 s on 16 vCPUs (AMD EPYC).", "Together these used 7.5 vCPU-hours."]}}